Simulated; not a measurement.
{"material": "A free film of hexagonal (P-3m1) La2O3 with (11-20) faces, 8 layers of cations thick, at its crystal's own lattice, with 2 × (HF taken up) on each face of the cell", "series": ["A free film of hexagonal (P-3m1) La2O3 with (11-20) faces, 8 layers of cations thick, at its crystal's own lattice, with both faces ended alike. What changes is the ending."], "method": "Plane-wave PAW DFT in VASP 6.6.1, with static nuclei and a 600 eV cutoff, on a neutral periodic film of La16O24H4F4 with 14 Å of vacuum and a dipole correction. It was cut from the crystal's r²SCAN+rVV10 structure (indexed on a cell of 3.927, 3.927 and 6.079 Å at 90.0°, 90.0° and 120.0°), with a face of 6.079 × 6.803 Å at 90.0°. Energies are on a 2×1 k-mesh that is shifted off Γ. Levels are on a 2×2 one with Γ, which can miss a band's edge, and so are HSE06's energies, as differences from r²SCAN+rVV10's. One-shot HSE06 is HSE06's energy and levels on r²SCAN+rVV10's orbitals, without self-consistency. There is no vibrational energy, substrate or electrode. The learned potential PET-MAD, with an electrostatic term of ours, relaxed 552 arrangements of a face on 1 cut of the crystal, with the inside held, and then 48 whole films. With its steps, r²SCAN+rVV10 relaxed 5 structures, and this is the lowest that keeps the phase. The others ended +0.08, +0.08, +0.08 and +0.12 eV from it. No larger cell was searched, and no other phase unless the film fell into it. Every atom was free, with no symmetry. The other functionals' values are single points on that structure and on its crystal's. By our own marks, a film keeps its phase if at most a twentieth of its middle layers' bonds break, as few are new, and as vectors they lie within 0.35 Å of the crystal's on average. A bond that moves by over 1.2 Å counts as broken.", "known_errors": ["We have no measured energy for this sort of ending.", "The crystals' ionisation energies in HSE06, one-shot or self-consistent, against 9 from photoemission on oxides and GaN: 7% off on average (our mark is 10%), and 3 are too large in size; the changes between them are 71% off (mark 50%), and 24 of 27 go the right way. This missed our marks.", "A search with twice the effort, from another seed, found a lower form, by over 0.02 J/m², in 3 of 34 films with an ending or moved ions that keep their phase. The largest gain was 0.09 J/m², or 8% of their mean surface energy.", "The records give the forms so found, but a film with no such start may have missed as much.", "With hydrogen on the faces, the levels depend on which of several nearly tied arrangements is lowest. In 33 of our first 94 watered films with several forms, those within 0.1 eV of each other differed by over 0.5 eV in the vacuum's step, and by up to 1.9 eV, or 30% of an ionisation energy.", "In PBEsol, Quantum ESPRESSO's energies for each area differ from VASP's by 1.1% on average, in 82 of our bare films.", "On average over the 28 of our bare La2O3 films that had both, one-shot HSE06 differs from self-consistent HSE06 by 0.1% in the energy for each area, +0.13 eV (+2.4%) in the ionisation energy and +0.15 eV (+3.5%) in the gap."], "thickness_at_the_crystal's_density_nm": 1.57, "r²SCAN+rVV10_phase": "Of the 84 bonds that its middle has as cut, it has broken 2, and it has made 0 new. As vectors they lie 0.11 Å from the crystal's. The coordination there is 5.9. So it keeps its phase.", "energies": {"about": "The film's energy over that of its crystal and the gases, for the area of its two faces, so it's their mean. The cell takes up 4 HF, as free molecules at 0 K.", "surface_energy_J_per_m2": {"r²SCAN+rVV10": -0.742, "r²SCAN": -0.841, "PBEsol": -0.683, "LDA": -0.772, "one-shot HSE06": -0.791, "HSE06": -0.79}, "the_compound's_usual_phase": "hexagonal (P-3m1)", "the_film's_energy_over_that_phase's_crystal_and_the_gases_meV_per_cation": {"r²SCAN+rVV10": -239.4, "r²SCAN": -271.5, "PBEsol": -220.4, "LDA": -249.1, "one-shot HSE06": -255.2, "HSE06": -254.7}, "coverage": "4.84 × (HF taken up) per nm²", "energy_of_the_change_from_the_bare_film_eV": {"for": "each (HF taken up)", "r²SCAN+rVV10": -2.655, "r²SCAN": -2.539, "PBEsol": -2.265, "LDA": -2.571, "one-shot HSE06": -2.365, "HSE06": -2.364, "methods_agree_on_the_sign": "yes"}}, "r²SCAN+rVV10_stress": {"about": "The film's stress beyond its crystal's, as the mean of its two faces. It's positive where a face would shrink, and x is along the cell's first axis.", "surface_stress_N_per_m": {"xx": -0.13, "yy": 2.05, "xy": -0.11}}, "levels_eV": {"the_top's_vacuum_over_the_bottom's": {"r²SCAN+rVV10": 0.01, "r²SCAN": 0.01, "PBEsol": 0.01, "LDA": 0.01, "HSE06": 0.02}, "about_the_edges": "Against the vacuum beside each face. The film's own edges are its last filled and first empty levels, wherever in the film they lie. The crystal's edges are those of the bulk, placed by the mean potential at the middle layers' cations, so they leave out surface states and confinement.", "the_film's_own_edges": {"r²SCAN+rVV10": {"top": {"ionisation_energy": 5.21, "electron_affinity": 0.98}, "bottom": {"ionisation_energy": 5.2, "electron_affinity": 0.97}, "gap": 4.23}, "one-shot HSE06": {"top": {"ionisation_energy": 5.92, "electron_affinity": 0.77}, "bottom": {"ionisation_energy": 5.91, "electron_affinity": 0.76}, "gap": 5.15}, "HSE06": {"top": {"ionisation_energy": 5.79, "electron_affinity": 0.87}, "bottom": {"ionisation_energy": 5.78, "electron_affinity": 0.86}, "gap": 4.92}}, "the_crystal's_edges": {"r²SCAN+rVV10": {"top": {"ionisation_energy": 5.19, "electron_affinity": 0.97}, "bottom": {"ionisation_energy": 5.17, "electron_affinity": 0.96}, "gap": 4.22}, "one-shot HSE06": {"top": {"ionisation_energy": 5.9, "electron_affinity": 0.49}, "bottom": {"ionisation_energy": 5.89, "electron_affinity": 0.48}, "gap": 5.41}, "HSE06": {"top": {"ionisation_energy": 5.78, "electron_affinity": 0.43}, "bottom": {"ionisation_energy": 5.77, "electron_affinity": 0.42}, "gap": 5.35}}, "change_in_the_crystal's_ionisation_energy_from_the_bare_film_as_the_faces'_mean": {"r²SCAN+rVV10": 0.8, "one-shot HSE06": 0.81, "HSE06": 0.83, "methods_agree_on_the_sign": "yes"}}, "r²SCAN+rVV10_structure": {"about": "Coordinations are Hoppe's effective ones, with their weighted bond lengths. An anion's charge is Bader's, with its hydrogens'. A face's anions are those down to 1.2 Å under its outer layer of cations.", "space_group_within_0.05_A": "Pc", "its_cut_leaves_two_like_faces": true, "the_crystal": {"coordination": 6.0, "bond_A": 2.45, "bader_charge_e": 2.08, "anions": ["2 O on 4 cations at 2.38 Å, -1.36 e", "1 O on 6 cations at 2.71 Å, -1.43 e"]}, "layers_of_cations_from_the_top": {"coordination": [6.1, 6.5, 5.8, 5.9, 5.9, 5.8, 6.5, 6.1], "bond_A": [2.447, 2.467, 2.439, 2.447, 2.447, 2.439, 2.467, 2.447], "bader_charge_e": [2.19, 2.12, 2.09, 2.08, 2.08, 2.09, 2.12, 2.19]}, "spacings_between_them_A": [1.997, 1.967, 1.974, 1.953, 1.974, 1.967, 1.995], "their_changes_from_the_crystal's_percent": [1.7, 0.1, 0.5, -0.6, 0.5, 0.2, 1.6], "each_face's_anions_and_any_foreign_ones_inside": {"top": ["1 F on 2 cations at 2.43 Å, -0.83 e", "1 F on 3 cations at 2.46 Å, -0.81 e", "1 O on 4 cations at 2.49 Å, -1.39 e", "2 OH on 3 cations at 2.64 Å, -0.76 e"], "bottom": ["1 F on 2 cations at 2.44 Å, -0.83 e", "1 F on 3 cations at 2.46 Å, -0.81 e", "1 O on 4 cations at 2.49 Å, -1.39 e", "2 OH on 3 cations at 2.64 Å, -0.76 e"]}, "cell_A": [[6.079, 0.0, 0.0], [0.0, 6.803, 0.0], [0.0, 0.0, 30.0]], "fractional_positions": {"F": "0.9211 0.9679 0.7662; 0.5821 0.9597 0.7000; 0.5799 0.4614 0.3002; 0.9179 0.4666 0.2338", "H": "0.6616 0.6699 0.7632; 0.2667 0.2949 0.7596; 0.2657 0.7958 0.2401; 0.6613 0.1710 0.2365", "O": "0.5505 0.5891 0.7491; 0.3388 0.1927 0.7427; 0.0043 0.5152 0.7172; 0.6456 0.3351 0.6656; 0.0407 0.9905 0.6646; 0.3529 0.6604 0.6604; 0.9924 0.4949 0.5992; 0.3581 0.1716 0.5977; 0.6529 0.8378 0.5971; 0.6497 0.3322 0.5327; 0.3558 0.6657 0.5325; 0.0044 0.0023 0.5323; 0.0043 0.5024 0.4673; 0.3556 0.1658 0.4672; 0.6495 0.8323 0.4669; 0.6525 0.3380 0.4026; 0.3577 0.6718 0.4019; 0.9922 0.9951 0.4005; 0.3520 0.1608 0.3392; 0.0396 0.4909 0.3351; 0.6449 0.8360 0.3341; 0.0037 0.0153 0.2825; 0.3377 0.6932 0.2568; 0.5502 0.0904 0.2506", "La": "0.7409 0.2542 0.7354; 0.2284 0.8204 0.7251; 0.7453 0.6748 0.6638; 0.2430 0.3309 0.6636; 0.7534 0.1716 0.5986; 0.2471 0.8374 0.5977; 0.7569 0.6661 0.5325; 0.2464 0.3332 0.5322; 0.2463 0.8333 0.4674; 0.7568 0.1661 0.4671; 0.2467 0.3376 0.4020; 0.7529 0.6717 0.4009; 0.2423 0.8312 0.3361; 0.7446 0.1756 0.3358; 0.2276 0.3208 0.2746; 0.7400 0.7546 0.2643"}}, "run_times": ["a crystal's r²SCAN+rVV10 relaxation in VASP, with steps from PET-MAD (5 atoms): 461 s on 8 vCPUs (AMD EPYC).", "a search of the faces with the learned potential PET-MAD, 5 runs (40 to 48 atoms): 110 to 312 s each on 16 vCPUs (AMD EPYC, Intel Xeon).", "a film's r²SCAN+rVV10 relaxation in VASP, with steps from PET-MAD, 9 runs (40 to 48 atoms): 1,303 to 2,326 s each on 16 vCPUs (AMD EPYC, Intel Xeon).", "relaxations with the learned potential PET-MAD (48 atoms): 32 s on 8 vCPUs (AMD EPYC).", "a film's single points in VASP, in r²SCAN+rVV10, r²SCAN, PBEsol and the LDA, with Bader's charges by critic2, 2 runs (40 to 48 atoms): 938 to 1,016 s each on 16 vCPUs (AMD EPYC).", "a film's one-shot HSE06 single point in VASP, after one in r²SCAN+rVV10, 2 runs (40 to 48 atoms): 1,036 to 1,199 s each on 16 vCPUs (AMD EPYC).", "a film's HSE06 single point in VASP, after one in r²SCAN+rVV10, 2 runs (40 to 48 atoms): 8,019 to 8,552 s each on 32 vCPUs (AMD EPYC).", "a crystal's single points in VASP, in r²SCAN+rVV10, r²SCAN, PBEsol and the LDA, with Bader's charges by critic2, 2 runs (5 atoms): 175 to 186 s each on 8 vCPUs (AMD EPYC).", "a crystal's one-shot HSE06 single point in VASP, after one in r²SCAN+rVV10, 2 runs (5 atoms): 112 to 155 s each on 8 vCPUs (AMD EPYC, Intel Xeon).", "a crystal's HSE06 single point in VASP, after one in r²SCAN+rVV10, 2 runs (5 atoms): 848 to 1,448 s each on 16 vCPUs (AMD EPYC).", "a molecule's r²SCAN+rVV10 relaxation in VASP, and its single points in the other functionals (2 atoms): 496 s on 16 vCPUs (AMD EPYC)."]}